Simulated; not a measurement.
{"property": "capture of carriers at a defect's level", "host": "orthorhombic Si₂N₂O", "formula": "Si2N2O", "space_group": "Cmc2_1", "defect": "Fe on a site of Si", "symbol": "Fe_Si", "level": "(+1/0)", "series": ["Capture at the levels of Fe_Si in orthorhombic Si₂N₂O", "Capture at the (+1/0) level of Fe_Si in orthorhombic Si₂N₂O, alone and with a neighbouring defect", "Capture at the (+1/0) level of defects on a site of Si in orthorhombic Si₂N₂O", "Capture at the (+1/0) level of Fe on a cation's site, in several hosts"], "method": "Every value is calculated by DFT, and not measured, in our plane-wave PAW DFT code. Each is under its method's name: the screened hybrid HSE06; DD-r²SCAN, which is r²SCAN with a share of 1/ε∞ = 0.311 of unscreened exact exchange; the middle-range hybrid HISS; or plain r²SCAN, whose gap is too narrow. The cell has 160 sites, on r²SCAN's lattice, with one mean-value k-point and smooth cutoffs centred on 510 eV (HSE06 and HISS) and 540 eV (DD-r²SCAN and r²SCAN). Each charge's start came from a search of many sites, shapes and spins in r²SCAN and HSE06. HSE06 relaxed those starts. To find two states that a downhill path joins, one charge's structure is then given the other charge and relaxed. Each method relaxed both states at those spins, and followed each along the line through the minima, with closed shells kept unpolarised. Lower electronic states were searched for at both minima's structures, and not at the other points. The points take a looser SCF tolerance than the default, which moved a test's energy by under 0.2 meV. Where the carrier leaves its orbital on the defect, the difference of the two curves is extended as a straight line. Levels have Kumagai and Oba's correction (Phys. Rev. B 89, 195205), and count from that method's own band edges. The ions beyond the cell are added, as a second vibration that a point charge displaces, to the relaxation energies, Huang–Rhys factors, light, barriers and cross-sections. Cross-sections follow Alkauskas, Yan and Van de Walle (Phys. Rev. B 90, 075202), on each method's anharmonic curves. All take HSE06's electron–phonon coupling with the bands within 26 meV of the edge, uncorrected for the cell's charge, and a point charge's Sommerfeld factor at HSE06's harmonic mean mass. That analysis is by our own code. There is no spin–orbit coupling, dispersion term, vibrational entropy or narrowing of the gap by vibrations.", "lab_check": {"result": "This kind missed most of the marks that were set before it was compared with measurements. Only its levels passed. The figures are HSE06's, mostly for Si, Ge and GaN, and no gate oxide or silicon nitride was checked.", "levels": "Passed in HSE06 and DD-r²SCAN, and missed in the other two. 55 of 57 were found, and missed by 0.13 eV on average (10% of the gap), and by up to 0.67. DD-r²SCAN's missed by 0.13, HISS's by 0.18 and r²SCAN's by 0.28. Differences within a host missed by 0.14 eV, which is 90% of their mean size, though those over 0.2 eV had the right sign in 93% of pairs. The only three in oxides (Ga₂O₃ and ZnO) were all about 0.4 eV too shallow (34 to 71% of their depth). HSE06's gaps of GaN and AlN are 8% too narrow, and the other hybrids' 5 to 16% too wide. Oxides' gaps may be further off.", "relaxation_energies": "Missed. 20 were too large by 0.17 eV on average (53% of the measured mean), as an offset and not a factor, and the other hybrids' were larger still. In GaN about 0.07 eV of that comes from how the measured ones are defined. Changes within a host were good to 28%, and those over 0.1 eV had the right sign in 96% of pairs. Ten phonon energies were 37% too low, largely as they leave out the ions beyond the cell.", "light": "Missed. All 16 energies were too low, by 0.45 eV on average (17%; DD-r²SCAN's missed by 12% and HISS's by 11%) and by up to 1.3 in ZnO, though changes over 0.2 eV within a host all had the right sign. Ten widths in GaN were within 11% on average, but their order was unreliable.", "cross_sections": "Missed badly. 30 of 44 got a value. The 16 that release under three times their relaxation energy were off by a median factor of 10, and by up to 10⁵. The other 14 were off by a median factor of about 6,000, and by up to 10¹⁰ or more, nearly all too low, as were all 7 at attractive centres.", "barriers": "Missed. The cross-sections' own had a value for only 11, which missed by 0.02 eV on average, or as much as their size. Of the 16 classical barriers on the curves, 8 were under 0.1 eV, and the rest were 0.12 to 2.3 eV. So a high barrier or a small cross-section here doesn't show that the real capture is slow."}, "known_error": "A random sample, of 69 levels of 25 defects, was repeated in HSE06 in a cell about twice as large, at one k-point. In gaps over 2 eV the levels moved by 0.3% of the gap on average, the relaxation energies by 1.5% of their mean and the barriers by 5% of theirs. In narrower gaps those were 1.3%, 7% and 27%, the last mostly in a few cases. Cross-sections typically moved under twofold, but at worst by over 10⁵ (in Ge). By the later, fuller set of those repeats, about one in nine distances between the minima, and one in seven Huang–Rhys factors, moved by 10% or more. Searching 26 crossings in all coordinates changed their barriers by about 20% of their mean, and lowered 5 by over 0.1 eV. In a small cell, VASP's HSE06 repeated 172 sums of the two relaxation energies to 0.3% of their mean in the wider gaps, and to 0.5% in the narrower. In one more it ended in another electronic state, and was 55% higher. A barrier that rests on an extended curve is rough. Searching 47 defects again, with three times the random moves, found a state that was over 0.1 eV lower at 5 of their 154 stable charges (3%), all in oxides.", "definitions": "Q is the mass-weighted distance along the straight line from the higher charge's minimum (x = 0) to the lower's (x = 1). A charge's relaxation energy is its energy at the other's structure above its own minimum. Its phonon energy is from the cell's curvature along Q about that minimum, and its Huang–Rhys factor counts the phonons in its relaxation. A barrier on the curves is the least classical energy at which the two states meet, with the carrier at its band's edge. Tunnelling or a crossing off the line can make a real activation energy far lower, and a repulsive centre's field adds to it. Marcus's is (released − λ)²/4λ, for the mean relaxation energy λ, where the two are within twofold. A capture is inverted if it releases more than the final charge's relaxation energy. Light's energies are vertical ones, between the level and that band's edge. They're given where they lie in the gap and both charges keep the carrier on the defect, and don't show that it glows. A width is at half height, for a Gaussian. It takes one vibration along the line for all those in the cell, and so is narrower than they would give wherever soft and stiff ones both take part. A cross-section is for direct capture by many phonons alone, into one final structure, and is the coefficient over √(3kT/m), with the density-of-states mass. It leaves out capture through excited or hydrogen-like states, other vibrations, Auger capture and light, so a real one can be far larger. The carrier is taken to be in its band, though many oxides trap holes by themselves. A host's atom between the sites, with an empty site beside it, has sometimes just swung aside by about 1 Å, with its bonds whole. A small v is a vacancy.", "notes_with_values_in_HSE06_unless_they_name_another_method": ["Some of these results are doubtful; see the notes after them."], "band_gap_eV": {"HSE06": 6.6, "DD-r²SCAN": 8.05, "HISS": 7.43, "r²SCAN": 5.63}, "level_above_valence_band_eV": {"HSE06": 0.18, "DD-r²SCAN": 1.05, "HISS": 0.65, "r²SCAN": 0.13}, "distance_between_the_minima_u½Å": {"HSE06": 1.13, "DD-r²SCAN": 1.19, "HISS": 1.15, "r²SCAN": 1.19}, "longest_move_of_an_atom_Å": {"HSE06": 0.11, "DD-r²SCAN": 0.11, "HISS": 0.11, "r²SCAN": 0.11}, "part_of_each_relaxation_energy_from_ions_beyond_the_cell_eV": 0.24, "states": [{"charge": 1, "net_spin_μB": 3, "structure_in_HSE06": "One Fe lies on a 4-fold site of Si, with 1 O at 1.74 Å and 3 N at 1.79 to 1.80 Å.", "relaxation_is_a_rough_one_from_an_extended_curve_in": "HSE06 and r²SCAN", "relaxation_energy_eV": {"HSE06": 0.59, "DD-r²SCAN": 0.87, "HISS": 0.86, "r²SCAN": 0.61}, "phonon_energy_meV": {"HSE06": 49, "DD-r²SCAN": 61, "HISS": 63, "r²SCAN": 47}, "Huang_Rhys_factor": {"HSE06": 8.9, "DD-r²SCAN": 12.0, "HISS": 12.0, "r²SCAN": 9.6}}, {"charge": 0, "net_spin_μB": 4, "structure_in_HSE06": "One Fe lies on a 4-fold site of Si, with 1 O at 1.76 Å and 3 N at 1.81 to 1.88 Å.", "relaxation_energy_eV": {"HSE06": 0.72, "DD-r²SCAN": 0.98, "HISS": 0.97, "r²SCAN": 0.72}, "phonon_energy_meV": {"HSE06": 56, "DD-r²SCAN": 69, "HISS": 70, "r²SCAN": 53}, "Huang_Rhys_factor": {"HSE06": 10.0, "DD-r²SCAN": 13.0, "HISS": 12.0, "r²SCAN": 11.0}}], "electron_capture": {"reaction": "Fe_Si(+1) + e⁻ → Fe_Si(0)", "centre": "attractive", "energy_released_eV": {"HSE06": 6.42, "DD-r²SCAN": 6.99, "HISS": 6.78, "r²SCAN": 5.5}, "barrier_rests_on_an_extended_curve_in": "HSE06, DD-r²SCAN, HISS and r²SCAN", "barrier_on_the_curves_eV": {"HSE06": "over 2.5", "DD-r²SCAN": "over 2.5", "HISS": "over 2.5", "r²SCAN": "over 2.5"}, "Marcus's_barrier_eV": {"HSE06": "over 2.5", "DD-r²SCAN": "over 2.5", "HISS": "over 2.5", "r²SCAN": "over 2.5"}, "emitted_light_eV": {"HSE06": 5.69, "DD-r²SCAN": 6.01, "HISS": 5.81, "r²SCAN": 4.78}, "its_width_at_0_K_eV": {"HSE06": 0.59, "DD-r²SCAN": 0.67, "HISS": 0.67, "r²SCAN": 0.58}, "absorbed_light_that_frees_the_carrier_eV": {"DD-r²SCAN": 7.87}, "doubts_on_the_cross_section": "In HSE06 the capture releases over three times its relaxation energy, where one vibration gives far too little, and other routes usually take over. An attractive centre often captures much faster through its hydrogen-like states.", "direct_multiphonon_cross_section_at_300_K_cm²": {"HSE06": "under 1e-24", "DD-r²SCAN": "under 1e-24", "HISS": "under 1e-24", "r²SCAN": "under 1e-24"}, "in_HSE06": {"coupling_eV_per_u½Å": 0.0089, "coupling_taken_at": "Fe_Si(+1)", "Sommerfeld_factor_at_300_K": 18.0}}, "hole_capture": {"reaction": "Fe_Si(0) + h⁺ → Fe_Si(+1)", "centre": "neutral", "energy_released_eV": {"HSE06": 0.18, "DD-r²SCAN": 1.05, "HISS": 0.65, "r²SCAN": 0.13}, "barrier_rests_on_an_extended_curve_in": "DD-r²SCAN and r²SCAN", "barrier_on_the_curves_eV": {"HSE06": 0.08, "DD-r²SCAN": 0.01, "HISS": 0.02}, "Marcus's_barrier_eV": {"HSE06": 0.09, "DD-r²SCAN": 0.0, "HISS": 0.02, "r²SCAN": 0.11}, "emitted_light_eV": {"DD-r²SCAN": 0.18}, "absorbed_light_that_frees_the_carrier_eV": {"HSE06": 0.91, "DD-r²SCAN": 2.03, "HISS": 1.62, "r²SCAN": 0.85}, "doubts_on_the_cross_section": "A value over 1.8e-14 cm² passes what s-wave scattering allows at 300 K, so it only shows that the capture is very fast.", "direct_multiphonon_cross_section_at_300_K_cm²": {"HSE06": 4e-15, "DD-r²SCAN": 3.2e-14, "HISS": 2.4e-14, "r²SCAN": 1.8e-15}, "its_range_among_the_hybrids_in_decades": 0.9, "in_HSE06": {"coupling_eV_per_u½Å": 0.087, "coupling_taken_at": "Fe_Si(+1)", "Sommerfeld_factor_at_300_K": 1.0, "coefficient_at_300_K_cm³_per_s": 3.1e-08, "cross_section_cm²": {"150 K": 5e-15, "450 K": 3.9e-15}, "its_activation_energy_near_300_K_eV": 0.0}}, "agreement_between_methods": {"the_level_lies": {"in the gap's lower half": "HSE06, DD-r²SCAN, HISS and r²SCAN"}, "the_lower_barrier_on_the_curves_is": {"the hole's": "HSE06, DD-r²SCAN, HISS and r²SCAN"}, "the_electron's_capture_is": {"inverted": "HSE06, DD-r²SCAN, HISS and r²SCAN"}, "the_hole's_capture_is": {"not inverted": "HSE06, HISS and r²SCAN", "inverted": "DD-r²SCAN"}, "range_of_λ_among_the_hybrids_as_percent_of_its_mean": 33}, "atoms_in_HSE06": {"orbital_that_takes_the_carrier": "By Löwdin's projections at x = 0.5 and one k-point, which can make like atoms differ, it has 34% on N2 (mostly p), 21% on N3 (mostly p), 17% on Fe1 (mostly d) and 8% on N4 (mostly p), and 4% on the half of the atoms that is furthest from the defect.", "bonds_and_near_distances_that_change_most_Å_from_+1_to_0": ["N3–Fe1 1.795 → 1.881", "Si3–N3 1.756 → 1.696", "Si1–N2 1.776 → 1.722", "N2–Fe1 1.791 → 1.841", "Si4–N2 1.761 → 1.713", "Si2–N3 1.741 → 1.696"], "columns": "atom | place at x = 0, in Å from the defect's middle | move to x = 1, in Å | moments at x = 0 and 1, in μB | Bader charges likewise", "nearest_atoms": ["Fe1 | 0.00 0.00 0.00 | 0.01 0.01 -0.01 | 2.92 3.46 | 1.73 1.76", "O1 | 1.63 0.40 0.47 | 0.02 0.01 0.05 | 0.18 0.14 | -1.34 -1.40", "N1 | -0.51 -0.18 -1.71 | 0.00 -0.01 -0.03 | 0.01 -0.01 | -1.83 -1.94", "N2 | -0.43 -1.57 0.75 | 0.04 -0.05 0.00 | -0.14 0.08 | -1.74 -1.99", "N3 | -1.05 1.23 0.77 | -0.04 0.07 0.01 | 0.05 0.17 | -1.85 -2.11", "Si1 | -0.05 -1.67 2.48 | 0.00 0.00 -0.04 | 0.00 0.02 | 3.23 3.23", "Si2 | -1.38 1.07 2.48 | 0.00 0.03 -0.03 | 0.01 0.02 | 3.23 3.23", "Si3 | -1.38 2.77 -0.01 | -0.03 0.01 0.02 | 0.01 0.03 | 3.23 3.24", "Si4 | -1.42 -2.80 -0.03 | 0.05 0.00 0.02 | 0.01 0.02 | 3.23 3.24", "O2 | -2.94 3.07 0.24 | -0.03 0.09 -0.04 | 0.00 0.01 | -1.68 -1.69", "N4 | -0.97 -4.25 0.77 | -0.04 -0.06 -0.01 | -0.06 0.00 | -2.33 -2.38"]}, "curves_in_HSE06": {"columns": "x | Q in u½Å | the cell's energy in eV above its own minimum, of Fe_Si(+1) | of Fe_Si(0). Brackets mark a point that the curve leaves out, as one charge's electrons are changing their state there or before it, and a dash one that wasn't obtained.", "points": ["-2.46 | -2.77 | 2.613 | –", "-1.84 | -2.08 | 1.413 | –", "-1.24 | -1.40 | 0.616 | (2.296)", "-0.63 | -0.71 | 0.152 | 1.285", "0.00 | 0.00 | 0.000 | 0.482", "0.25 | 0.28 | 0.022 | 0.271", "0.50 | 0.56 | 0.088 | 0.120", "0.75 | 0.85 | 0.192 | 0.030", "1.00 | 1.13 | (0.329) | 0.000", "1.54 | 1.74 | (0.568) | 0.138", "2.13 | 2.40 | – | 0.595", "2.74 | 3.09 | – | 1.384", "3.42 | 3.86 | – | 2.537"]}, "host_crystal": {"primitive_cell_Å": ["0.0000 0.0000 4.8559", "4.4423 2.7505 0.0000", "-4.4423 2.7505 0.0000"], "supercell_matrix": [[-2, 2, 1], [-2, -2, -1], [0, -2, 1]], "nearest_image_Å": 13.5, "means_over_directions_in_r²SCAN": {"optical_permittivity": 3.21, "static_permittivity": 5.98, "mean_longitudinal_optical_phonon_meV": 130}, "masses_of_one_band_and_valley_in_HSE06": {"electron": {"density_of_states": 0.46, "harmonic_mean": 0.46}, "hole": {"density_of_states": 2.3, "harmonic_mean": 2.3}}}, "notes_on_the_results": {"notes_with_values_in_HSE06_unless_they_name_another_method": ["In the search for starts Fe_Si(+1) had another spin within 0.1 eV, so its spin is undecided."]}, "run_times": ["HSE06 relaxation and search for lower electronic states in our DFT code, 3 runs (160 atoms): 32 to 44 s each on one H100.", "HSE06 in our DFT code: both charges' relaxations, the points of both curves, and the searches for lower electronic states (160 atoms): 234 s on one H100.", "HSE06 relaxation of the perfect supercell, and band edges in the primitive cell, in our DFT code (160 atoms): 15 s on one H200.", "HSE06 electron–phonon couplings with the band edges in our DFT code (160 atoms): 159 s on one H100.", "DD-r²SCAN in our DFT code: both charges' relaxations, the points of both curves, and the searches for lower electronic states (160 atoms): 365 s on one H100.", "DD-r²SCAN relaxation of the perfect supercell, and band edges in the primitive cell, in our DFT code (160 atoms): 26 s on one H200.", "HISS in our DFT code: both charges' relaxations, the points of both curves, and the searches for lower electronic states (160 atoms): 267 s on one H100.", "HISS relaxation of the perfect supercell, and band edges in the primitive cell, in our DFT code (160 atoms): 36 s on one H200.", "r²SCAN in our DFT code: both charges' relaxations, the points of both curves, and the searches for lower electronic states (160 atoms): 955 s on 32 vCPUs (AMD EPYC 9755).", "r²SCAN relaxation of the perfect supercell, and band edges in the primitive cell, in our DFT code (160 atoms): 18 s on 32 vCPUs (AMD EPYC)."]}